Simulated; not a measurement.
{"formula": "Y2Ni", "space_group": "Pnma", "property": "optical response and colour of a metal", "method": {"name": "r²SCAN", "program": "dft", "known_error": "In our tests on 21 metals, its reflectance near 633 nm missed the measured one by 4 percentage points in the median, but by 19 to 28 in copper, TiN and AuAl₂, and in an earlier test by 38 in VN."}, "notes": ["The spectrum is that of independent particles, without local fields or spin–orbit coupling. The free electrons' damping isn't calculated, but taken as 0.1 eV. The transitions between bands are smeared by 0.1 eV, and their lifetimes, which would smooth peaks and dips, are left out.", "A reflectance is a flat surface's at normal incidence, and the colour is that of its mirror reflection in daylight. They and ε are means over polarisations. The film is free-standing and has that mean ε, and the sunlight is AM1.5G. The sphere is far smaller than the wavelength, and a value for a range is a mean over photon energy. The dip is the lowest clear local minimum from 390 to 750 nm, and its place is only rough.", "The lowest plasmon is taken as the first energy at which ε₁ rises through zero with an ε₂ under 2, or under 5 if that zero is sharp. The strongest peak of energy loss can lie far higher. Over 8 eV ε₁ often grazes zero, so the plasmon can be many eV wide, and another zero could have counted. Its energy hasn't been tested against measurement."], "structure": {"cell": {"a": 6.904, "b": 4.843, "c": 8.475}, "sites": [["Y", "4c", 0.015, 0.25, 0.1638], ["Y", "4c", 0.1381, 0.25, 0.5887], ["Ni", "4c", 0.241, 0.25, 0.9132]], "relaxed_in": "r²SCAN", "starting_structure": "a calculated one from the Alexandria database"}, "values": {"unscreened_plasma_energy_of_free_electrons_eV": 2.66, "least_unscreened_plasma_energy_over_polarisations_eV": 2.02, "polarisation_of_plasmon_and_onset": "along b", "lowest_plasmon_eV": 12.35, "interband_onset_eV": null, "reflectance_percent": {"450 nm": 43, "550 nm": 51, "633 nm": 52, "650 nm": 52}, "permittivity_at_633_nm": {"ε1": 1.4, "ε2": 19}, "dip_in_reflectance": {"wavelength_nm": 440, "reflectance_percent": 43}, "interband_ε2": {"0.5 eV": 59, "0.75 eV": 33, "1 eV": 19, "1.25 eV": 17, "1.5 eV": 19, "2 eV": 19, "3 eV": 13, "5 eV": 5.3}, "colour_CIELAB": {"L*": 76, "a*": -2, "b*": 6, "C*": 6}, "sunlight_absorbed_by_an_opaque_piece_percent": 47, "daylight_through_a_10_nm_film_percent": 26, "width_of_hyperbolic_range_eV": 0.0, "absorption_of_a_small_sphere_in_water_um2_per_um3": {"400 to 700 nm": 17, "700 to 1350 nm": 6.6}, "mean_interband_ε2_from_800_to_2500_nm": 26}, "ground_state": {"method": "r²SCAN", "program": "dft", "energy_above_hull_meV_per_atom": 26, "magnetic_order": "none"}, "notes_on_the_results": {"notes": ["The free electrons' plasma energy is 2.66 eV (2.0 along a, 3.4 along b and 2.3 along c). The plasmon is given for light polarised along b, where the crystal conducts best. That polarisation's ε₁ first rises through zero at 1.15 eV, but with an ε₂ of 16 that is too damped to count as a plasmon. The lowest zero that is sharp, or has little loss, is the plasmon at 12.35 eV.", "Up to 8 eV, the mean ε₂ of the transitions between bands has a local peak of 22 at 1.8 eV. For light polarised along b, the ε₂ of the transitions between bands is already over 1 at 0.3 eV, the lowest energy that is looked at, so no onset is given. A clear window, in which it stays under 1 just above the plasmon, is looked for only where the plasmon lies under 5 eV.", "At 633 nm, by axis, ε is 2.2 + 22i along a, 1.7 + 14i along b and 0.11 + 23i along c. Depending on the polarisation, it reflects 54% along a, 45% along b and 56% along c, a contrast of 10 points by the unrounded values.", "The absorption of a small sphere of it in water has no strong, clear peak between 0.5 and 5 eV, but rises to 101 μm² per μm³ by 5 eV. The sphere's plasmon needs ε₁ near −3.5 and a small ε₂.", "From 1.98 eV to 3.59 eV, ε₁ is negative for one polarisation and positive for another, and that is the widest of several such stretches. But to count as hyperbolic it has to be larger in size than ε₂ in both, and no such range is 0.05 eV wide. Within that stretch it comes nearest at 2.68 eV, where ε is −2.3 + 12i along a, 1.7 + 9.4i along b and −0.36 + 14i along c.", "The remaining notes are on the crystal's structure and ground state.", "Another structure of this formula, one from Alexandria in space group C2/m, lies 20 meV per atom below the crystal."]}, "run_times": {"this_property": ["r²SCAN single point with independent-particle optics (12 atoms, 210 k-points, 105-point k-mesh for the optics, 222 bands, k·p interpolation between the k-points): 2.7 min on 4 vCPUs (Intel Xeon)."]}}